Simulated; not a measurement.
{"film": "phosphosilicate glass with one P to eight Si", "guest": "Zn", "method": "Plane-wave PAW DFT in our DFT code, at Γ, in fixed periodic cells with one added atom of the guest. Many starts were proposed by a learned potential, and r²SCAN found every structure here, with a cutoff of 330 eV, coarse grids and a held total spin. Energies are single points at those structures, with a free spin and the program's search for lower electronic states, in r²SCAN, r²SCAN+rVV10 and PBEsol at 570 eV, and in HSE06 and DD-PBE0 at 510 eV. (The cutoffs are smooth, and the program's warnings quote their upper ends, 10% higher.) Another method may prefer another site, spin or path than r²SCAN's. DD-PBE0 is PBE0 with 1/ε∞ of exact exchange, here 0.46. A full shell with a wide gap was tested for a magnetic state only in r²SCAN. There is no spin–orbit coupling, and no thermal or zero-point term. A cell's highest filled and lowest empty Kohn–Sham levels are given where they lie at the guest, shifted for its images, which can put them outside the gap.", "cells": "The film is modelled by 5 periodic cells, with no surface, which were chosen from 12 for a low energy and a wide gap. Each was built from chosen groups, with no dangling bond, by Wooten, Winer and Weaire's bond switching on our own rough springs, at a chosen 2.2 g/cm³, so its chemistry is assumed, and a deposited film has more defects. The learned potential PET-MAD-S 1.6 then relaxed each, with or without a brief anneal, and kept whichever of 50 or more local disturbances lowered it, and r²SCAN+rVV10 relaxed it to zero stress. This record uses 3 of them.", "check_against_measurements": "We found no measured energy of solution or charge level to check these against. Ten ions' bonds in silica, two silicate glasses and As₂Se₃ were a mean of 3.7% from those in X-ray absorption, and mostly too long, which missed our mark of 3%. The measured ions have compensating charges nearby, which these lack, and six are in a glass of another composition.", "known_errors": "Cells scatter by a median 0.14 eV, and in 10 trials another seed's first search moved the stablest energy by a mean of 0.15 eV (each about 6% of a typical one), and at worst by 0.65 eV. In cells four times as large, 9 energies at charge +1 moved by a mean of 0.02 eV (about 1%), 16 at +2 by 0.10 eV (2%), and 10 at higher charges by 0.25 eV (5%), and at worst by 0.53 eV. About a tenth of charged sites have a potential that is centred away from the guest, and can be further off. VASP's r²SCAN, at the same structures, differed from 21 energies of solution by a mean of 0.04 eV (1.5%). A search twice as hard found a site over 0.1 eV lower for 16 of 81 charges, and ended that much higher for 3. Real films have rarer and deeper sites, and other defects, than a few small cells do, and their density may differ.", "film_alone": {"atoms_in_a_cell": {"Si": 32, "P": 4, "O": 74}, "density_g_per_cm3": 2.31, "r²SCAN_permittivity_at_Γ_as_a_median_of_three_cells": {"static": 4.0, "optical": 2.19}, "gap_at_Γ_eV": {"r²SCAN": 6.0, "r²SCAN+rVV10": 5.88, "PBEsol": 5.3, "HSE06": 7.1, "DD-PBE0": 10.04}}, "definitions": "An energy of solution is that of moving one atom from its own crystal (hcp Zn, relaxed in each semilocal method on a dense mesh), or from the vacuum, to the lowest site found in a cell. Any electrons go to or from the middle of that method's gap. A real contact sets another Fermi level, and each eV higher adds the charge × 1 eV, so a negative energy needn't mean that the metal dissolves. A charge is the whole cell's, and needn't be the guest's oxidation state. Its images are corrected by Kumagai and Oba's scheme. Charges from 0 to +2 were tried. A learned potential relaxed over 100 starts in a cell, in its voids and its bonds, and at each charge r²SCAN relaxed the lowest few and some others. In cell 1 r²SCAN also started from low sites found there for Ca. The guest replaces no atom, so a slow reaction with the film could end lower. A charge has values only if r²SCAN leaves no loose electron, hole or spin in the film in at least half of the cells, though the film's own bonds may take up or give a pair of electrons. A level under 0 or over the gap lies in a band. Two of the film's atoms count as bonded up to 0.33 Å over their covalent radii's sum, unless both are Si, Ge, B or P and they share two or more N, O or C neighbours. A bond is listed as broken or made only if their distance also changes by over 0.5 Å, and a metal's contacts with metals, Si or Ge aren't listed.", "stablest_charge_at_mid-gap": {"r²SCAN": "0", "r²SCAN+rVV10": "0", "PBEsol": "0", "HSE06": "0", "DD-PBE0": "+2"}, "its_mean_energy_of_solution_eV": {"from_its_crystal": {"r²SCAN": 1.13, "r²SCAN+rVV10": 1.07, "PBEsol": 1.23}, "from_the_free_atom": {"r²SCAN": -0.35, "r²SCAN+rVV10": -0.62, "PBEsol": -0.35, "HSE06": -0.03, "DD-PBE0": -0.56}}, "mean_charge_levels_over_the_valence_edge_eV": {"r²SCAN": {"+2/+1": 2.47, "+1/0": 2.5}, "r²SCAN+rVV10": {"+2/+1": 2.47, "+1/0": 2.5}, "PBEsol": {"+2/0": 2.15}, "HSE06": {"+2/+1": 3.32, "+1/0": 3.34}, "DD-PBE0": {"+2/+1": 5.19, "+1/0": 5.29}}, "methods_agree_on": {"the_stablest_charge": false, "the_sign_from_its_crystal": true, "the_sign_from_the_free_atom": true}, "by_charge": {"0": {"mean_from_its_crystal_eV": {"r²SCAN": 1.13, "r²SCAN+rVV10": 1.07, "PBEsol": 1.23}, "mean_from_the_free_atom_eV": {"r²SCAN": -0.35, "r²SCAN+rVV10": -0.62, "PBEsol": -0.35, "HSE06": -0.03, "DD-PBE0": -0.12}, "r²SCAN_lowest_sites": {"cell 1": {"film's_bonds_changed": {"broken": {"P–O": 1}, "made": {"Si–O": 1}}, "neighbours_Å": "O 1.91, O 1.92, O 1.95, O 2.15", "guest's_Bader_charge_e": 1.41, "cell's_moment_μB": 0, "highest_filled_level": {"over_the_film's_valence_edge_eV": 1.24, "share_on_the_guest": 0.04}, "atoms_within_3.6_Å_of_the_guest_xyz": "O 0.50 -1.04 1.52; O 0.78 -1.03 -1.43; O -1.89 -0.35 -0.34; O 1.54 1.49 0.18; P 1.98 -1.03 1.80; O -0.47 2.81 1.00; O 2.90 -0.43 0.76; P -2.40 -1.19 -1.46; P 0.31 -2.43 -1.84; Si 3.05 0.89 -0.53; Si 1.08 3.03 0.53; O 0.00 -3.23 -0.42; O -1.40 -2.16 -2.13"}, "cell 2": {"from_its_crystal_eV": 1.39, "film's_bonds_changed": "none", "neighbours_Å": "none (the nearest is O at 3.26)", "guest's_Bader_charge_e": 0.09, "cell's_moment_μB": 0, "highest_filled_level": {"over_the_film's_valence_edge_eV": 1.97, "share_on_the_guest": 0.83}, "atoms_within_3.6_Å_of_the_guest_xyz": "O -2.99 1.31 0.09; O 2.33 1.34 2.08; O 3.11 0.05 -1.40"}, "cell 3": {"from_its_crystal_eV": 1.1, "film's_bonds_changed": {"broken": {"P–O": 1}}, "neighbours_Å": "O 1.76, O 1.79", "guest's_Bader_charge_e": 1.32, "cell's_moment_μB": 0, "highest_filled_level": {"over_the_film's_valence_edge_eV": 1.21, "share_on_the_guest": 0.03}}}}, "+2": {"mean_from_its_crystal_eV": {"r²SCAN": 2.16, "r²SCAN+rVV10": 1.98, "PBEsol": 2.24}, "mean_from_the_free_atom_eV": {"r²SCAN": 0.69, "r²SCAN+rVV10": 0.3, "PBEsol": 0.66, "HSE06": 0.42, "DD-PBE0": -0.56}, "r²SCAN_lowest_sites": {"cell 1": {"charge_correction_in_that_eV": 1.66, "film's_bonds_changed": "none", "neighbours_Å": "O 1.90, O 1.92, O 2.07, O 2.16", "guest's_Bader_charge_e": 1.42, "cell's_moment_μB": 0, "lowest_empty_level": {"over_the_film's_valence_edge_eV": 3.32, "share_on_the_guest": 0.28}}, "cell 2": {"from_its_crystal_eV": 2.72, "charge_correction_in_that_eV": 1.58, "film's_bonds_changed": "none", "neighbours_Å": "O 1.91, O 1.99, O 2.03, O 2.15", "guest's_Bader_charge_e": 1.42, "cell's_moment_μB": 0, "lowest_empty_level": {"over_the_film's_valence_edge_eV": 3.04, "share_on_the_guest": 0.38}}, "cell 3": {"from_its_crystal_eV": 1.46, "charge_correction_in_that_eV": 1.54, "film's_bonds_changed": {"broken": {"Si–O": 1}, "made": {"Si–O": 1}}, "neighbours_Å": "O 1.90, O 1.94, O 2.08, O 2.18", "guest's_Bader_charge_e": 1.46, "cell's_moment_μB": 0, "lowest_empty_level": {"over_the_film's_valence_edge_eV": 3.07, "share_on_the_guest": 0.44}}}}}, "doubts": ["Some of these results are doubtful; see the notes after them."], "notes_on_the_results": {"doubts": ["No lower charge than the stablest was tried."]}, "run_times": ["the guest's starting places, by geometry alone, 3 runs: 9 s each on 4 vCPUs (AMD EPYC).", "relaxations with a learned potential, and not DFT, 18 runs (111 atoms): 5 to 30 s each on one shared H100.", "relaxations at each charge, in r²SCAN at the searches' cutoff, in our DFT code, 3 runs (111 atoms): 882 to 2,503 s each on 8 vCPUs (Intel Xeon).", "relaxations at each charge, in r²SCAN at the searches' cutoff, in our DFT code, 5 runs (111 atoms): 98 to 339 s each on 4 vCPUs (AMD EPYC 9755, Intel Xeon).", "single points in r²SCAN, then r²SCAN+rVV10, then PBEsol, with the search for lower states, in our DFT code, 12 runs (110 to 111 atoms): 50 to 303 s each on 8 vCPUs (AMD EPYC, Intel Xeon).", "single points in HSE06, then DD-PBE0, with the search for lower states, in our DFT code, 3 runs (110 atoms): 14 to 17 s each on one H200.", "relaxations of the film with the guest taken out, in r²SCAN at the searches' cutoff, in our DFT code, 3 runs (110 atoms): 88 to 595 s each on 4 vCPUs (AMD EPYC, Intel Xeon).", "single points in r²SCAN, with the search for lower states, in our DFT code, 2 runs (110 atoms): 64 to 171 s each on 8 vCPUs (Intel Xeon).", "single points in HSE06, then DD-PBE0, with the search for lower states, in our DFT code, 6 runs (111 atoms): 163 to 853 s each on 16 vCPUs (Intel Xeon).", "single points in HSE06, then DD-PBE0, with the search for lower states, in our DFT code, 3 runs (111 atoms): 15 to 40 s each on one H100.", "the free atom in r²SCAN, in our DFT code (1 atoms): 19 s on 8 vCPUs (AMD EPYC).", "the free atom in r²SCAN+rVV10, in our DFT code (1 atoms): 18 s on 8 vCPUs (AMD EPYC).", "the free atom in PBEsol, in our DFT code (1 atoms): 8 s on 8 vCPUs (AMD EPYC).", "the free atom in HSE06, in our DFT code (1 atoms): 29 s on 8 vCPUs (AMD EPYC).", "the free atom in DD-PBE0, in our DFT code (1 atoms): 65 s on 8 vCPUs (AMD EPYC).", "the guest's own crystal, relaxed in r²SCAN, in our DFT code (2 atoms): 11 s on 8 vCPUs (AMD EPYC).", "the guest's own crystal, relaxed in r²SCAN+rVV10, in our DFT code (2 atoms): 12 s on 8 vCPUs (AMD EPYC).", "the guest's own crystal, relaxed in PBEsol, in our DFT code (2 atoms): 8 s on 8 vCPUs (AMD EPYC)."]}